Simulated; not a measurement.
{"formula": "ZrNi2Si2", "space_group": "I4/mmm", "property": "orbital make-up of the electronic states", "method": {"name": "r²SCAN, with Löwdin's projections of the states", "program": "our DFT code", "known_error": "In our tests on 61 crystals, our DFT code and VASP agreed within 0.05 eV on a centre and 1 point on a share nine times in ten, but another choice of orbitals often changes a share by 10 to 60% of itself, and typically moves a centre by 0.1 eV, or by 0.3 for an early metal's d and 0.7 for a metal's p."}, "notes": ["Our DFT code projects the states on free atoms' orbitals, made orthogonal by Löwdin's method, and our own script averages over energy, so counts and shares are approximate.", "A shell's centre is the mean energy of the middle 80% of its filled states, over all its element's atoms, and its marks are the means around their 10% and 90% points. Its count includes its share of the bonds, so a formally empty shell has one too.", "Energies are from the Fermi level, and states are counted down to −12 eV, or −17 for Zr 4d and Si 3p. A shell may have gaps between its marks, so its centre is a mean and needn't be a level. Weight in a distant band can pull a mark far out, and the centre too.", "Densities of states are of both spins, and are converged to about 5%, except beside narrow peaks and in dips. Those at the Fermi level are averaged over about 0.1 eV, so beside a steep edge they take in its tail.", "The rest of the states lies in shells that aren't named, such as most elements' outer s, or in no orbital, as between the atoms. Most metals' empty p shells aren't projected on, so their neighbours' counts and shares take in part of that weight."], "structure": {"cell": {"a": 3.752, "c": 9.637}, "sites": [["Zr", "2a", 0, 0, 0], ["Ni", "4d", 0, 0.5, 0.25], ["Si", "4e", 0, 0, 0.3792]], "relaxed_in": "r²SCAN", "starting_structure": "a measured one from the Crystallography Open Database"}, "values": {"filled_shells": {"Zr 4d": {"electrons_per_atom": 3.2, "centre_eV": -2.66, "lower_mark_eV": -7.2, "upper_mark_eV": -0.4}, "Ni 3d": {"electrons_per_atom": 8.9, "centre_eV": -2.51, "lower_mark_eV": -4.2, "upper_mark_eV": -0.9}, "Si 3p": {"electrons_per_atom": 3.1, "centre_eV": -4.19, "lower_mark_eV": -7.3, "upper_mark_eV": -1.5}}, "states_at_the_fermi_level_per_eV_per_atom": 0.51, "mean_states_per_eV_per_atom_in_ranges_from_the_fermi_level": {"−1.5 to 0 eV": 0.64, "−0.3 to 0 eV": 0.7, "0 to 0.3 eV": 0.46, "0 to 1.5 eV": 0.28}, "shares_at_the_fermi_level_percent": {"Ni 3d": 47, "Zr 4d": 30, "Si 3p": 15, "the rest": 7}, "states_at_the_fermi_level_per_eV_per_atom_of_its_element": {"Zr 4d": 0.78, "Ni 3d": 0.6, "Si 3p": 0.19}}, "ground_state": {"method": "r²SCAN", "program": "our DFT code", "energy_above_hull_meV_per_atom": 0, "magnetic_order": "none"}, "notes_on_the_results": {"notes": ["Within 1.5 eV of the Fermi level the density of states, per eV and atom and averaged over about 0.1 eV, is highest (1.01) at the lower end of that range. Within 1.5 eV of the Fermi level it is lowest (0.11) at +1.35 eV."]}, "run_times": {"this_property": ["Our DFT code, r²SCAN single point with density of states (5 atoms, 10×10×10 k-mesh, 19×19×19 k-mesh for the density of states): 16 s on 4 vCPUs (AMD EPYC)."]}}